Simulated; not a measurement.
{"material": "P-3m1 ZrTe₂(0001) on R-3m PdCoO₂(01-12)", "family": "joints between two conductors", "design": {"substrate": "PdCoO2", "film": "ZrTe2", "fit": 1}, "method": "One abrupt interface between two stoichiometric slabs in vacuum, at 0 K, with the film strained to the substrate. Indices are on the axes of each space group's standard setting. Each crystal was relaxed beforehand in r²SCAN+rVV10 in VASP. The learned potential PET-MAD ranked its faces and endings, and with D3 chose the arrangement, and but for magnetic metals and some other magnets set the film's thinning and inner displacements and each slab's far face, which DFT holds as they are. r²SCAN+rVV10 in our DFT code (PAW, 480 eV, dipole correction) relaxed up to 6 Å on each side of the interface, and the same atoms of each slab alone, for up to three pairs of endings. The values are those of the pair with the highest work of separation less the cost of its two cuts, which is the potential's less what the bare slabs gain in DFT.", "check_against_measurements": {"summary": "The works were compared with published values for 30 pairs. The 6 pairs of solid elements, whose values rest on estimated surface energies, were 0.27 J/m² off (root mean square), but the 24 of a metal on a carbide, nitride or boride, mostly measured as liquid drops and then raised by 28% (the median by which the solid metals' calculated surface energies exceed their liquids' measured surface tensions), were 1.3 J/m² too high on average, and their differences hardly beat predicting none (1.15 against 1.26 J/m²). The work functions of 41 faces, nearly all of elements, were 0.31 eV off, and 0.11 eV too low on average. Works between other compounds, and the distance, are unchecked. About a fifth of the library was added after this comparison: most of its magnets, ordered alloys and semimetals, every crystal of over 24 atoms, and those with Pr, Nd or a noble gas.", "properties": {"work of separation": {"bar": "missed, with an error in a change of 1.18 J/m², against a bar of 0.45 and 1.44 for predicting no change", "least_change_taken_as_resolved": "1.45 J/m²"}, "contact potential": {"bar": "missed, with an error in a change of 0.41 eV, against a bar of 0.30 and 0.82 for predicting no change", "least_change_taken_as_resolved": "0.45 eV"}}}, "warnings": ["Nothing tests how far the two crystals would react in time, or whether this interface could be grown. Other faces, endings or oxygen contents can give very different values."], "caution": "Some of these results are doubtful; see the notes after them.", "substrate": {"formula": "PdCoO2", "space_group": "R-3m", "lattice_lengths_A": [2.817, 2.817, 17.74], "face": "(01-12)", "cells_in_the_ending": 1, "outer_planes_before_relaxing": "O, PdCo at 0.5 Å, O at 1.1 Å, O at 2.4 Å", "on_the_relaxed_bare_face": "each element's outermost atom lies at a depth of 0.0 Å for O, 0.5 Å for Co and 0.6 Å for Pd", "bare_work_function_eV": 5.02}, "film": {"formula": "ZrTe2", "space_group": "P-3m1", "lattice_lengths_A": [3.989, 3.989, 6.779], "face": "(0001)", "cells_in_the_ending": 1, "outer_planes_before_relaxing": "Te, Zr at 1.8 Å", "on_the_relaxed_bare_face": "each element's outermost atom lies at a depth of 0.0 Å for Te and 1.8 Å for Zr", "note": "The lattice lengths are the unstrained crystal's, and the bare levels the strained film's.", "bare_work_function_eV": 4.95}, "fit": "8 cells of ZrTe₂(0001) on 6 of PdCoO₂(01-12), with [1-100] along [20-2-1], in 103.7 Å² and 168 atoms; the film is strained by −1.8% and −4.2% in the plane and +2.4% along its normal", "values": {"work_of_separation_J_per_m2": 0.53, "shortest_distance_across_A": 2.72, "contact_potential_eV": -0.07}, "standard_errors": {}, "definitions": {"work_of_separation_J_per_m2": "The energy to part the interface into two relaxed slabs, with the film still strained.", "shortest_distance_across_A": "The shortest distance between an atom of the substrate and one of the film.", "contact_potential_eV": "The film's work function less the substrate's, on the bare faces that join."}, "search": ["the learned potential PET-MAD, with D3's dispersion, relaxed 32 placings, and has a work of separation of 0.57 J/m² for this one", "PdCoO₂ ends, before relaxing and in one cell of its face, in O, PdCo at 0.5 Å, O at 1.1 Å, O at 2.4 Å", "ZrTe₂ ends, before relaxing and in one cell of its face, in Te, Zr at 1.8 Å"], "other_endings": [], "bonding": "shortest distance across 2.72 Å (Te–O, the film's atom first); contacts within 1.17 times their covalent radii and 0.7 Å of both atoms' shortest: Te–Co 2.9 per nm² at 3.03–3.05 Å, Te–Pd 3.9 per nm² at 3.06–3.21 Å", "structure": {"cell_A": [[2.817, 6.133, 0.0], [-14.085, 6.133, 0.0], [0.0, 0.0, 38.4]], "symbols": "O Co Pd O O Co Pd O O Co Pd O O Co Pd O O Co Pd O O Co Pd O O Co Pd O O Co Pd O O Co Pd O O Co Pd O O Co Pd O O Co Pd O O Co Pd O O Co Pd O O Co Pd O O Co Pd O O Co Pd O O Co Pd O O Co Pd O O Co Pd O O Co Pd O O Co Pd O O Co Pd O O Co Pd O O Co Pd O O Co Pd O O Co Pd O O Co Pd O O Co Pd O O Co Pd O Te Zr Te Te Zr Te Te Zr Te Te Zr Te Te Zr Te Te Zr Te Te Zr Te Te Zr Te Te Zr Te Te Zr Te Te Zr Te Te Zr Te Te Zr Te Te Zr Te Te Zr Te Te Zr Te", "substrate_atoms": 120, "positions_from_the_learned_potential_A": [[-9.86, 8.5, 7.55], [-11.27, 9.54, 8.09], [-9.86, 6.62, 8.12], [-9.86, 10.77, 8.54], [-11.27, 9.18, 9.9], [-9.86, 10.32, 10.4], [-11.27, 7.25, 10.43], [-11.27, 11.46, 10.94], [-9.86, 9.83, 12.23], [-11.27, 10.97, 12.76], [-9.86, 7.91, 12.76], [-12.68, 5.98, 13.27], [-11.27, 10.5, 14.58], [-9.86, 11.63, 15.09], [-11.26, 8.58, 15.09], [-11.26, 6.64, 15.58], [-9.86, 11.19, 16.93], [-11.27, 6.25, 17.37], [-9.88, 9.25, 17.42], [-9.91, 7.35, 17.88], [-7.04, 8.5, 7.55], [-8.45, 9.54, 8.09], [-7.04, 6.62, 8.12], [-9.86, 4.63, 8.54], [-8.45, 9.18, 9.9], [-7.04, 10.32, 10.4], [-8.45, 7.25, 10.43], [-11.27, 5.32, 10.94], [-7.04, 9.83, 12.23], [-8.45, 10.97, 12.76], [-7.04, 7.91, 12.76], [-9.86, 5.98, 13.29], [-8.45, 10.49, 14.58], [-9.85, 5.49, 15.12], [-8.45, 8.57, 15.12], [-8.45, 6.63, 15.64], [-9.86, 5.04, 16.98], [-8.47, 6.25, 17.46], [-7.04, 9.2, 17.45], [-7.07, 7.3, 17.95], [-4.23, 8.5, 7.55], [-5.63, 9.54, 8.09], [-4.22, 6.62, 8.12], [-7.04, 4.63, 8.54], [-5.63, 9.18, 9.9], [-7.04, 4.19, 10.4], [-5.63, 7.25, 10.43], [-8.45, 5.32, 10.94], [-7.04, 3.7, 12.23], [-8.45, 4.84, 12.76], [-4.23, 7.91, 12.76], [-7.04, 5.98, 13.3], [-8.45, 4.36, 14.59], [-7.04, 5.5, 15.14], [-5.64, 8.57, 15.11], [-5.64, 6.64, 15.66], [-7.06, 5.04, 16.99], [-5.64, 6.22, 17.48], [-7.04, 3.08, 17.44], [-4.22, 7.32, 17.95], [-4.23, 2.37, 7.55], [-5.63, 3.41, 8.09], [-1.41, 6.62, 8.12], [-4.22, 4.63, 8.54], [-5.63, 3.05, 9.9], [-4.23, 4.19, 10.4], [-2.82, 7.25, 10.43], [-5.63, 5.32, 10.94], [-4.22, 3.7, 12.23], [-5.63, 4.84, 12.76], [-1.41, 7.91, 12.76], [-4.23, 5.98, 13.29], [-5.63, 4.37, 14.59], [-4.23, 5.51, 15.13], [-2.82, 8.58, 15.11], [-2.82, 6.65, 15.62], [-4.22, 5.06, 16.98], [-2.81, 6.28, 17.42], [-4.21, 3.11, 17.42], [-1.39, 7.35, 17.91], [-12.68, 8.5, 7.55], [0.0, 3.41, 8.09], [-12.67, 6.62, 8.12], [1.41, 4.63, 8.54], [0.0, 3.05, 9.9], [1.41, 4.19, 10.4], [0.0, 1.12, 10.43], [0.0, 5.32, 10.94], [1.41, 3.7, 12.23], [-0.0, 4.84, 12.76], [-12.68, 7.91, 12.76], [1.41, 5.98, 13.29], [-0.01, 4.37, 14.59], [1.4, 5.5, 15.11], [-0.01, 2.45, 15.1], [-0.01, 0.51, 15.59], [1.41, 5.05, 16.96], [-0.0, 0.12, 17.38], [1.41, 3.09, 17.39], [-12.67, 7.31, 17.84], [-1.41, 2.37, 7.55], [-2.82, 3.41, 8.09], [1.41, 6.62, 8.12], [-1.41, 4.63, 8.54], [-2.82, 3.05, 9.9], [-1.41, 4.19, 10.4], [0.0, 7.25, 10.43], [-2.82, 5.32, 10.94], [-1.41, 3.7, 12.23], [-2.82, 4.84, 12.76], [-1.41, 1.77, 12.76], [-1.41, 5.98, 13.29], [-2.82, 4.37, 14.59], [-1.41, 5.51, 15.13], [-2.81, 2.45, 15.11], [0.0, 6.65, 15.64], [-1.4, 5.08, 16.99], [0.03, 6.26, 17.47], [-1.4, 3.12, 17.46], [-1.36, 1.22, 17.92], [-0.95, 1.78, 30.85], [-13.74, 6.1, 29.02], [-12.79, 8.15, 27.2], [-0.92, 1.66, 23.95], [-13.74, 6.04, 22.0], [-12.77, 8.18, 20.38], [-4.47, 3.31, 30.85], [-3.18, 1.5, 29.02], [-2.23, 3.55, 27.2], [-4.47, 3.28, 23.98], [-3.17, 1.46, 22.16], [-2.25, 3.46, 20.27], [-1.3, 5.61, 30.85], [-0.01, 3.8, 29.02], [0.94, 5.85, 27.2], [-1.3, 5.57, 24.0], [-0.06, 3.74, 22.2], [0.83, 5.76, 20.28], [-7.99, 4.85, 30.85], [-6.7, 3.04, 29.02], [-5.75, 5.08, 27.2], [-7.96, 4.84, 23.96], [-6.67, 3.05, 22.13], [-5.69, 5.08, 20.24], [-4.82, 7.15, 30.85], [-3.53, 5.34, 29.02], [-2.58, 7.38, 27.2], [-4.77, 7.13, 23.97], [-3.51, 5.29, 22.15], [-2.59, 7.32, 20.43], [-11.51, 6.38, 30.85], [-10.22, 4.57, 29.02], [-9.27, 6.61, 27.2], [-11.53, 6.32, 23.89], [-10.18, 4.51, 22.14], [-9.15, 6.49, 20.36], [-8.34, 8.68, 30.85], [-7.05, 6.87, 29.02], [-6.1, 8.91, 27.2], [-8.33, 8.63, 23.95], [-6.95, 6.88, 22.15], [-6.05, 8.91, 20.27], [-11.87, 10.21, 30.85], [-10.57, 8.4, 29.02], [-9.62, 10.45, 27.2], [-11.83, 10.18, 23.9], [-10.53, 8.34, 22.1], [-9.58, 10.34, 20.2]], "relaxed_positions_A": [[-9.86, 8.5, 7.55], [-11.27, 9.54, 8.09], [-9.86, 6.62, 8.12], [-9.86, 10.77, 8.54], [-11.27, 9.18, 9.9], [-9.86, 10.32, 10.4], [-11.27, 7.25, 10.43], [-11.27, 11.46, 10.94], [-9.86, 9.83, 12.23], [-11.27, 10.97, 12.76], [-9.86, 7.91, 12.76], [-12.68, 5.98, 13.27], [-11.27, 10.49, 14.58], [-9.86, 11.63, 15.09], [-11.26, 8.56, 15.08], [-11.26, 6.63, 15.58], [-9.86, 11.17, 16.91], [-11.28, 6.24, 17.36], [-9.87, 9.23, 17.37], [-9.92, 7.34, 17.86], [-7.04, 8.5, 7.55], [-8.45, 9.54, 8.09], [-7.04, 6.62, 8.12], [-9.86, 4.63, 8.54], [-8.45, 9.18, 9.9], [-7.04, 10.32, 10.4], [-8.45, 7.25, 10.43], [-11.27, 5.32, 10.94], [-7.04, 9.83, 12.23], [-8.45, 10.97, 12.76], [-7.04, 7.91, 12.76], [-9.86, 5.98, 13.28], [-8.45, 10.48, 14.58], [-9.85, 5.49, 15.11], [-8.44, 8.56, 15.1], [-8.45, 6.63, 15.63], [-9.86, 5.02, 16.96], [-8.47, 6.24, 17.45], [-7.04, 9.18, 17.42], [-7.06, 7.29, 17.95], [-4.23, 8.5, 7.55], [-5.63, 9.54, 8.09], [-4.22, 6.62, 8.12], [-7.04, 4.63, 8.54], [-5.63, 9.18, 9.9], [-7.04, 4.19, 10.4], [-5.63, 7.25, 10.43], [-8.45, 5.32, 10.94], [-7.04, 3.7, 12.23], [-8.45, 4.84, 12.76], [-4.23, 7.91, 12.76], [-7.04, 5.98, 13.29], [-8.45, 4.35, 14.59], [-7.04, 5.49, 15.13], [-5.64, 8.56, 15.1], [-5.64, 6.64, 15.65], [-7.06, 5.03, 16.97], [-5.64, 6.21, 17.47], [-7.05, 3.06, 17.4], [-4.23, 7.3, 17.94], [-4.23, 2.37, 7.55], [-5.63, 3.41, 8.09], [-1.41, 6.62, 8.12], [-4.22, 4.63, 8.54], [-5.63, 3.05, 9.9], [-4.23, 4.19, 10.4], [-2.82, 7.25, 10.43], [-5.63, 5.32, 10.94], [-4.22, 3.7, 12.23], [-5.63, 4.84, 12.76], [-1.41, 7.91, 12.76], [-4.23, 5.98, 13.29], [-5.63, 4.36, 14.59], [-4.23, 5.5, 15.13], [-2.82, 8.57, 15.1], [-2.82, 6.64, 15.62], [-4.22, 5.04, 16.96], [-2.81, 6.26, 17.42], [-4.21, 3.08, 17.39], [-1.38, 7.33, 17.91], [-12.68, 8.5, 7.55], [0.0, 3.41, 8.09], [-12.67, 6.62, 8.12], [1.41, 4.63, 8.54], [0.0, 3.05, 9.9], [1.41, 4.19, 10.4], [0.0, 1.12, 10.43], [0.0, 5.32, 10.94], [1.41, 3.7, 12.23], [0.0, 4.84, 12.76], [-12.68, 7.91, 12.76], [1.41, 5.98, 13.28], [-0.0, 4.36, 14.59], [1.4, 5.5, 15.11], [-0.01, 2.44, 15.09], [-0.0, 0.51, 15.58], [1.42, 5.04, 16.94], [0.01, 0.11, 17.37], [1.41, 3.07, 17.37], [-12.67, 7.29, 17.84], [-1.41, 2.37, 7.55], [-2.82, 3.41, 8.09], [1.41, 6.62, 8.12], [-1.41, 4.63, 8.54], [-2.82, 3.05, 9.9], [-1.41, 4.19, 10.4], [0.0, 7.25, 10.43], [-2.82, 5.32, 10.94], [-1.41, 3.7, 12.23], [-2.82, 4.84, 12.76], [-1.41, 1.77, 12.76], [-1.41, 5.98, 13.29], [-2.82, 4.36, 14.59], [-1.41, 5.5, 15.12], [-2.81, 2.43, 15.09], [0.0, 6.64, 15.63], [-1.39, 5.06, 16.97], [0.03, 6.24, 17.45], [-1.4, 3.09, 17.41], [-1.36, 1.2, 17.9], [-0.96, 1.77, 30.84], [-13.75, 6.09, 29.01], [-12.81, 8.14, 27.18], [-0.93, 1.67, 24.0], [-13.74, 6.05, 22.07], [-12.8, 8.17, 20.41], [-4.49, 3.3, 30.84], [-3.19, 1.49, 29.01], [-2.24, 3.54, 27.18], [-4.46, 3.29, 24.02], [-3.17, 1.46, 22.21], [-2.23, 3.48, 20.32], [-1.32, 5.6, 30.84], [-0.02, 3.79, 29.01], [0.93, 5.84, 27.18], [-1.3, 5.57, 24.05], [-0.04, 3.75, 22.25], [0.83, 5.75, 20.33], [-8.01, 4.84, 30.84], [-6.71, 3.03, 29.01], [-5.76, 5.07, 27.18], [-7.98, 4.84, 24.01], [-6.68, 3.05, 22.2], [-5.7, 5.07, 20.29], [-4.84, 7.14, 30.84], [-3.54, 5.33, 29.01], [-2.59, 7.37, 27.18], [-4.79, 7.13, 24.02], [-3.51, 5.3, 22.2], [-2.58, 7.35, 20.47], [-11.53, 6.37, 30.84], [-10.23, 4.56, 29.01], [-9.28, 6.61, 27.18], [-11.53, 6.33, 23.94], [-10.2, 4.52, 22.18], [-9.16, 6.49, 20.39], [-8.36, 8.67, 30.84], [-7.06, 6.86, 29.01], [-6.11, 8.91, 27.18], [-8.34, 8.64, 23.99], [-6.97, 6.87, 22.2], [-6.05, 8.91, 20.34], [-11.88, 10.2, 30.84], [-10.58, 8.39, 29.01], [-9.64, 10.44, 27.18], [-11.83, 10.17, 23.95], [-10.55, 8.34, 22.13], [-9.59, 10.36, 20.24]], "largest_force_eV_per_A": 0.016}, "notes_on_the_results": {"warnings": ["ZrTe₂ has few states at its Fermi level, which its faces, strain or doping can therefore move, and it's calculated without spin–orbit coupling."]}, "run_times": ["structure search with the learned potential PET-MAD and D3 (168 atoms): 248 s on 16 vCPUs (Intel Xeon).", "r²SCAN+rVV10 relaxation of a slab in our DFT code, 3 runs (48 to 168 atoms): 37 to 1,929 s each on 16 vCPUs (Intel Xeon).", "r²SCAN+rVV10 single point of a slab in our DFT code, 2 runs (120 to 168 atoms): 399 to 563 s each on 60 vCPUs (AMD EPYC, Intel Xeon).", "r²SCAN+rVV10 single point of a slab in our DFT code (48 atoms): 212 s on 16 vCPUs (Intel Xeon)."]}